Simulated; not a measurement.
{"formula": "K2SiO2S", "space_group": "P-1", "property": "band gap", "method": {"name": "HSE06, without phonons or spin–orbit coupling, but for the values that name the coupling", "program": "dft", "known_error": "In our tests on crystals other than halides to which it gave 4 to 6 eV, HSE06 missed 14 measured band gaps by 0.4 eV on average, nearly always too narrow, and 28 edges of absorption by as much, either way."}, "notes": ["Coordinates of k are in the reciprocal axes of the conventional cell."], "caution": "The crystal's structure or ground state is in some doubt; see the notes after the results.", "structure": {"cell": {"a": 6.425, "b": 6.284, "c": 6.846, "alpha": 74.7, "beta": 70.15, "gamma": 71.62}, "sites": [["K", "2i", 0.1107, 0.1471, 0.1994], ["K", "2i", 0.4064, 0.5623, 0.26], ["Si", "2i", 0.3862, 0.0207, 0.6815], ["O", "2i", 0.3714, 0.9038, 0.4888], ["O", "2i", 0.434, 0.8378, 0.8794], ["S", "2i", 0.1239, 0.313, 0.7286]], "relaxed_in": "r²SCAN", "starting_structure": "a calculated one from the Open Quantum Materials Database"}, "values": {"band_gap_eV": 4.78, "gap_type": "indirect", "valence_top_at": "zone-boundary point k = (0.5, 0.5, 0)", "conduction_bottom_at": "Γ", "least_direct_gap_eV": 4.82, "least_direct_gap_at": "Γ", "band_gap_with_spin_orbit_eV": 4.78}, "ground_state": {"method": "r²SCAN", "program": "dft", "energy_above_hull_meV_per_atom": 63, "band_gap_eV": 4.14, "magnetic_order": "none"}, "notes_on_the_results": {"notes": ["Spin–orbit coupling doesn't change the gap in r²SCAN on this structure, and so is taken not to change HSE06's.", "The remaining notes are on the crystal's structure and ground state.", "The crystal's relaxation moved far from the starting structure."]}, "run_times": {"this_property": ["HSE06 single point with band energies (12 atoms, 3×3×3 k-mesh, bands at 7 k-points): 17 s on 16 vCPUs (Intel Xeon).", "r²SCAN+SOC single point with band energies (12 atoms, 36 k-points, with a search for the band edges over many further k-points): 6 s on 16 vCPUs (AMD EPYC).", "Together these used 6.1 vCPU-minutes.", "Of these, the runs added for a study of the band edges with spin–orbit coupling (methods run: r²SCAN+SOC) used 96 vCPU-seconds.", "A calculation may also rest on runs that weren't added for it."]}}